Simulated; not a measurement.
{"material": "amorphous SiO₂/largely crystalline HfO₂ with an oxide layer of 75% Al and 25% Sn", "family": "dipole layers between amorphous silica and largely crystalline hafnia", "design": {"dopant": "Sn", "codopant": "Al", "share": 75}, "added_cations_1e14_per_cm2": {"Al": 5.44, "Sn": 1.81}, "method": "Learned potentials made this structure. NEP89 quenched the two films, and PET-MAD relaxed them, and then, with every mass set to 25 u, melted the middle of the stack at 5000 K, held it at 3200 K for 4.5 ps, cooled it to 1400 K in 9 ps and then to 100 K, and relaxed it. r²SCAN at 500 eV (PAW, Γ point, dipole correction) then relaxed it for up to 12 steps, towards 0.12 eV/Å. Atoms tagged 0 stayed where the potentials put them, and those tagged 2 moved as one body. The undoped stacks' and crystalline oxides' values were calculated beforehand in the DFT code, with the same PAW files. A threshold shift is the vacuum step of a blank, which is the same stack with a layer of HfO₂, less this stack's.", "check_against_measurements": "This method missed its check: for six elements, differences between mean shifts were 0.32 V off, where 0.25 was allowed and predicting no change gives 0.44. That supports a large change's direction, and not its size. The other quantities are unchecked. Measured with Al alone, in other stacks: +40 mV for each 10¹⁴/cm² (Suarez-Segovia et al., IEEE Electron Device Letters), and +0.12 V for 0.56 nm of its oxide (Zheng et al., IEEE Transactions on Electron Devices, 2022). No measured shift was compared for Sn.", "limits": "There is no silicon channel, gate metal or fixed charge, and the layer was put at the interface by hand. The potentials have no explicit long-range electrostatics. PET-MAD's energies favour large dipoles more than r²SCAN's do, so it probably exaggerates differences between layers. The slab's free faces can set its gap. The melt's height is fixed by an assumed volume for each oxide, which the added thickness mostly repeats.", "note": "This is one small glass. Its step scatters from glass to glass by 0.6 to 1.2 V, depending on the layer, so only the mean of many is a prediction. A state's shares are as the DFT code divides it among the atoms, and another division would give other shares.", "zero_of_the_shifts": "The blank only adds HfO₂ to HfO₂, which should shift nothing, yet its vacuum step lies 0.26 ± 0.05 V from that of the stack with no layer, for an unknown cause. So the zero of these shifts is unsure by about that much, and those from the blank were mostly more negative than the measured ones. This layer's mean shift is negative from the blank and positive from the stack with no layer, so the calculation doesn't show which way it moves a threshold.", "threshold_shift_of_all_cells_V": {"mean": -0.05, "standard_error": 0.076, "cells": 117, "mean_from_the_stack_with_no_layer": 0.253}, "r2SCAN": {"vacuum_step_hafnia_less_silica_eV": -1.759, "slab_gap_eV": 3.544, "highest_filled_state_shares": {"O": 0.96, "Si": 0.0, "Hf": 0.03, "Al": 0.0, "Sn": 0.01}, "lowest_empty_state_shares": {"O": 0.58, "Si": 0.05, "Hf": 0.04, "Al": 0.03, "Sn": 0.3}, "threshold_shift_V": 0.464, "largest_force_left_eV_per_angstrom": 0.269, "dopants": {"Al": {"effective_coordination_number": 4.16, "oxygen_bond_angstrom": 1.797, "share_of_its_oxygens_on_Si": 0.37, "share_of_its_oxygens_on_Hf": 0.53}, "Sn": {"effective_coordination_number": 5.28, "oxygen_bond_angstrom": 2.045, "share_of_its_oxygens_on_Si": 0.36, "share_of_its_oxygens_on_Hf": 0.73}}, "Si_O_Si_bridges": 40, "oxygens_on_one_Si": 17, "O_O_bonds": 0}, "structure_from_the_learned_potentials": {"cell_angstrom": [10.5, 10.5, 29.0], "elements": "O O Si O O O O Si O O O Si O O O Si O Si Si O O O O O O O Si O Si Si O O O Si O O Si O Si O Si O O O O Si O O Si O Si O O O O Si O O Si O O Si Si O O Si Si O Si Si O O O O Hf O O O O O O O O O Hf Hf O Hf Hf O O Hf O Hf O O O Hf O Hf Hf O O O O O O Hf Hf O O O Hf Hf O O Hf O Hf O O Hf O O O Hf O O O O Hf Hf O Hf O O O Hf O O O O Hf Hf Al O Sn O O O O Al Sn O O Al Al Al Al O O O O O O", "tags": "100010011000011001001011001001101010111110011001111100111000010011110011221211122212221211122112112121212221221112121211222212211112221121112121111111111111111111111", "positions_angstrom": [[6.405, 9.103, 10.097], [10.329, 9.98, 5.673], [3.38, 1.358, 6.376], [6.757, 5.049, 8.57], [1.002, 9.531, 9.959], [6.169, 8.656, 5.873], [4.841, 9.188, 8.055], [3.581, 9.496, 12.171], [7.337, 3.529, 12.989], [3.032, 5.545, 5.448], [8.821, 7.913, 5.749], [7.364, 7.682, 6.416], [7.902, 3.769, 6.601], [8.229, 7.427, 10.664], [3.181, 2.265, 10.685], [0.332, 0.782, 6.491], [10.494, 8.426, 7.781], [4.147, 2.091, 9.389], [10.331, 9.633, 8.87], [9.469, 2.91, 8.597], [9.375, 5.209, 10.679], [4.723, 3.605, 9.197], [5.685, 5.272, 10.997], [5.209, 0.881, 9.688], [10.488, 4.592, 6.893], [1.016, 7.548, 5.482], [9.938, 3.844, 9.929], [3.54, 8.05, 6.11], [9.413, 3.357, 7.036], [9.421, 6.654, 11.44], [7.798, 1.154, 12.344], [0.295, 0.471, 8.095], [4.798, 2.928, 12.86], [10.304, 8.426, 6.151], [4.436, 8.606, 13.145], [1.853, 0.997, 6.056], [0.722, 9.046, 11.461], [9.325, 6.689, 13.096], [3.427, 2.108, 12.297], [8.276, 9.323, 13.585], [3.288, 1.317, 15.869], [9.912, 2.078, 6.169], [6.963, 6.157, 6.113], [7.053, 3.086, 10.413], [0.863, 4.456, 9.366], [3.625, 4.202, 6.214], [1.872, 6.428, 7.613], [2.01, 9.137, 12.403], [7.728, 8.435, 9.51], [3.878, 9.275, 10.576], [6.067, 4.268, 9.816], [0.296, 7.486, 11.255], [3.558, 1.579, 7.983], [3.666, 2.724, 5.524], [6.344, 3.281, 15.67], [5.041, 9.759, 9.568], [2.982, 8.699, 16.848], [4.324, 0.111, 5.909], [2.386, 6.914, 6.13], [5.187, 4.408, 6.581], [7.48, 7.823, 8.016], [2.845, 8.377, 18.397], [4.714, 9.126, 6.454], [2.556, 3.998, 7.437], [10.103, 10.087, 11.984], [7.969, 2.677, 11.691], [9.006, 0.127, 13.028], [3.848, 0.559, 12.499], [6.7, 4.818, 6.958], [1.29, 4.928, 7.849], [9.527, 2.82, 11.178], [8.822, 9.638, 9.399], [6.339, 5.588, 23.488], [1.089, 8.342, 21.727], [6.246, 1.965, 14.286], [1.081, 5.614, 21.536], [6.413, 5.866, 17.889], [8.248, 4.066, 17.939], [9.766, 4.449, 19.925], [4.593, 8.344, 21.716], [4.592, 0.369, 21.531], [6.34, 0.338, 23.483], [4.44, 4.197, 17.921], [2.837, 5.59, 23.482], [9.842, 9.462, 22.025], [8.088, 1.625, 23.12], [9.744, 1.704, 19.812], [8.088, 6.874, 23.118], [0.875, 0.22, 19.388], [7.359, 0.636, 15.401], [2.103, 0.324, 15.447], [4.589, 1.627, 23.114], [4.588, 3.093, 21.725], [4.684, 0.655, 19.183], [6.334, 4.34, 19.908], [9.839, 8.027, 23.552], [8.709, 1.175, 17.603], [8.143, 0.492, 19.384], [6.337, 8.029, 23.539], [2.729, 3.082, 18.231], [4.589, 6.879, 23.109], [6.357, 9.818, 19.872], [6.337, 2.779, 23.549], [2.541, 2.821, 15.89], [1.085, 3.09, 21.724], [9.836, 5.585, 23.488], [8.095, 8.339, 21.727], [4.786, 5.61, 19.411], [9.834, 4.209, 22.018], [9.836, 2.777, 23.545], [9.6, 6.744, 18.625], [2.815, 4.679, 19.82], [0.901, 5.647, 19.411], [2.836, 4.21, 22.018], [9.655, 9.66, 19.857], [2.842, 8.028, 23.539], [9.674, 8.158, 17.06], [9.842, 0.336, 23.497], [0.906, 2.971, 14.649], [0.841, 9.311, 17.918], [2.837, 2.778, 23.545], [2.842, 9.461, 22.014], [8.095, 0.363, 21.54], [4.59, 5.614, 21.532], [5.409, 9.825, 17.494], [1.087, 1.625, 23.117], [2.844, 0.337, 23.481], [3.259, 1.931, 19.761], [4.281, 7.532, 18.765], [10.008, 9.858, 15.969], [6.346, 3.57, 17.626], [6.339, 4.21, 22.019], [8.086, 3.086, 21.725], [1.086, 6.876, 23.116], [6.325, 1.814, 18.815], [6.563, 7.016, 20.012], [8.086, 5.613, 21.536], [9.917, 2.895, 18.154], [10.069, 2.532, 16.105], [2.907, 9.672, 19.531], [1.085, 0.367, 21.536], [1.016, 4.277, 17.952], [6.346, 9.462, 22.014], [8.007, 5.617, 19.367], [7.903, 7.686, 14.118], [6.699, 6.696, 13.283], [6.18, 8.216, 18.501], [4.633, 1.127, 14.996], [0.746, 7.662, 15.654], [8.842, 7.035, 15.532], [0.468, 4.838, 14.54], [9.21, 0.933, 15.838], [5.728, 4.917, 12.919], [9.695, 1.203, 14.059], [4.465, 5.82, 14.108], [1.452, 9.334, 16.126], [6.598, 9.726, 16.171], [10.338, 6.453, 14.654], [5.23, 7.425, 14.077], [6.343, 8.309, 15.182], [1.876, 7.232, 18.973], [3.829, 1.402, 17.42], [7.802, 8.99, 17.475], [2.099, 2.533, 13.086], [1.159, 1.695, 18.131]]}, "structure_after_r2SCAN": {"cell_angstrom": [10.5, 10.5, 29.0], "elements": "O O Si O O O O Si O O O Si O O O Si O Si Si O O O O O O O Si O Si Si O O O Si O O Si O Si O Si O O O O Si O O Si O Si O O O O Si O O Si O O Si Si O O Si Si O Si Si O O O O Hf O O O O O O O O O Hf Hf O Hf Hf O O Hf O Hf O O O Hf O Hf Hf O O O O O O Hf Hf O O O Hf Hf O O Hf O Hf O O Hf O O O Hf O O O O Hf Hf O Hf O O O Hf O O O O Hf Hf Al O Sn O O O O Al Sn O O Al Al Al Al O O O O O O", "tags": "100010011000011001001011001001101010111110011001111100111000010011110011221211122212221211122112112121212221221112121211222212211112221121112121111111111111111111111", "positions_angstrom": [[6.415, 9.126, 10.097], [10.329, 9.98, 5.673], [3.38, 1.358, 6.376], [6.757, 5.049, 8.57], [1.022, 9.442, 9.929], [6.169, 8.656, 5.873], [4.841, 9.188, 8.055], [3.546, 9.345, 12.105], [7.251, 3.282, 12.903], [3.032, 5.545, 5.448], [8.821, 7.913, 5.749], [7.364, 7.682, 6.416], [7.902, 3.769, 6.601], [8.202, 7.4, 10.619], [3.08, 2.249, 10.6], [0.332, 0.782, 6.491], [10.494, 8.426, 7.781], [4.132, 2.091, 9.377], [10.331, 9.633, 8.87], [9.469, 2.91, 8.597], [9.269, 5.133, 10.592], [4.723, 3.605, 9.197], [5.724, 5.18, 11.003], [5.148, 0.854, 9.734], [10.488, 4.592, 6.893], [1.016, 7.548, 5.482], [9.938, 3.799, 9.915], [3.54, 8.05, 6.11], [9.413, 3.357, 7.036], [9.362, 6.561, 11.354], [7.78, 0.947, 12.123], [0.295, 0.471, 8.095], [4.667, 2.78, 12.771], [10.304, 8.426, 6.151], [4.448, 8.513, 13.099], [1.853, 0.997, 6.056], [0.726, 8.859, 11.39], [9.246, 6.54, 12.999], [3.296, 1.987, 12.191], [8.172, 9.096, 13.427], [3.169, 1.018, 15.638], [9.912, 2.078, 6.169], [6.963, 6.157, 6.113], [7.064, 2.991, 10.317], [0.856, 4.448, 9.369], [3.625, 4.202, 6.214], [1.872, 6.428, 7.613], [2.0, 8.901, 12.351], [7.722, 8.446, 9.495], [3.875, 9.131, 10.525], [6.094, 4.221, 9.79], [0.279, 7.315, 11.155], [3.558, 1.579, 7.983], [3.666, 2.724, 5.524], [6.221, 2.907, 15.529], [5.027, 9.731, 9.568], [3.001, 8.296, 16.476], [4.324, 0.111, 5.909], [2.386, 6.914, 6.13], [5.187, 4.408, 6.581], [7.48, 7.823, 8.016], [2.652, 7.991, 18.02], [4.714, 9.126, 6.454], [2.556, 3.998, 7.437], [10.082, 9.854, 11.922], [7.954, 2.515, 11.588], [8.911, -0.106, 12.869], [3.71, 0.436, 12.359], [6.7, 4.818, 6.958], [1.29, 4.928, 7.849], [9.53, 2.758, 11.166], [8.824, 9.644, 9.398], [6.194, 5.104, 23.142], [0.944, 7.858, 21.382], [6.117, 1.705, 14.081], [0.936, 5.131, 21.19], [6.342, 5.859, 17.56], [8.031, 3.816, 17.638], [9.602, 4.019, 19.588], [4.448, 7.86, 21.37], [4.447, -0.115, 21.185], [6.195, -0.146, 23.138], [4.431, 3.681, 17.689], [2.692, 5.106, 23.136], [9.697, 8.978, 21.679], [7.942, 1.141, 22.774], [9.627, 1.224, 19.451], [7.943, 6.39, 22.772], [0.894, -0.002, 19.081], [7.205, 0.343, 15.164], [2.004, 0.021, 15.176], [4.444, 1.143, 22.768], [4.443, 2.609, 21.379], [4.469, 0.13, 18.966], [6.226, 3.941, 19.511], [9.694, 7.543, 23.206], [8.168, 1.164, 17.36], [8.014, -0.028, 19.044], [6.192, 7.546, 23.194], [2.565, 2.71, 17.96], [4.444, 6.395, 22.763], [6.202, 9.302, 19.588], [6.192, 2.295, 23.203], [2.413, 2.513, 15.702], [0.94, 2.606, 21.379], [9.691, 5.101, 23.142], [7.95, 7.855, 21.381], [4.638, 5.215, 19.074], [9.689, 3.725, 21.672], [9.691, 2.293, 23.199], [9.477, 6.413, 18.428], [2.681, 4.226, 19.498], [0.723, 5.272, 19.093], [2.691, 3.726, 21.672], [9.6, 9.211, 19.419], [2.697, 7.545, 23.193], [9.616, 7.99, 16.973], [9.697, -0.147, 23.151], [0.733, 2.76, 14.503], [1.022, 8.96, 17.656], [2.692, 2.294, 23.199], [2.697, 8.978, 21.668], [7.95, -0.121, 21.194], [4.445, 5.13, 21.186], [5.252, 9.482, 17.294], [0.942, 1.142, 22.771], [2.698, -0.146, 23.136], [2.774, 1.307, 19.461], [4.087, 7.112, 18.451], [9.805, 9.747, 16.067], [6.302, 2.848, 17.542], [6.194, 3.727, 21.673], [7.94, 2.602, 21.379], [0.941, 6.392, 22.77], [6.09, 1.299, 18.858], [6.31, 6.57, 19.83], [7.941, 5.13, 21.19], [9.703, 2.603, 17.933], [9.837, 2.325, 15.896], [2.819, 9.154, 19.301], [0.94, -0.117, 21.19], [0.867, 3.925, 17.652], [6.201, 8.978, 21.668], [7.826, 5.323, 19.05], [7.808, 7.485, 14.039], [6.624, 6.461, 13.242], [6.003, 7.757, 18.198], [4.509, 0.849, 14.779], [0.613, 7.518, 15.395], [8.754, 6.857, 15.46], [0.334, 4.633, 14.431], [8.98, 0.747, 15.66], [5.651, 4.706, 12.886], [9.575, 0.949, 13.926], [4.331, 5.649, 13.972], [1.491, 9.006, 15.845], [6.49, 9.489, 16.032], [10.209, 6.251, 14.526], [5.136, 7.227, 13.991], [6.278, 8.051, 15.1], [1.725, 6.745, 18.458], [3.703, 1.032, 17.198], [7.699, 8.826, 17.379], [1.948, 2.364, 12.962], [0.937, 1.386, 17.723]]}, "run_times": ["melt and quench of 2 cells with the learned potential PET-MAD, 64 runs (165 atoms): 2,051 to 6,573 s each on 4 vCPUs (AMD EPYC, Intel Xeon).", "r²SCAN relaxation, 127 runs (165 atoms): 98 to 1,062 s each on 16 vCPUs (AMD EPYC, Intel Xeon).", "HSE06 single point, 3 runs (165 atoms): 389 to 684 s each on 16 vCPUs (AMD EPYC)."]}